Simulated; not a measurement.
{"formula": "Sr2Sb2O2Te3", "space_group": "C2/m", "property": "refractive index and optical absorption", "method": {"name": "r²SCAN+rVV10 by independent particles, moved to HSE06's gap, without excitons, local fields, phonons or spin–orbit coupling", "program": "dft", "known_error": "In our tests on 54 crystals with direct gaps over 1.2 eV, it missed the refractive index measured below the gap by 3% on average, while Abbe numbers were about a quarter too high, and absorption near the edge was often only half the measured."}, "notes": ["If p, d or f levels of Sb and Te form a band edge, spin–orbit coupling mixes them, which can shrink the spread between polarisations.", "Coordinates of k are in the reciprocal axes of the conventional cell.", "The remaining notes are on the crystal's structure and ground state.", "Without spin–orbit coupling, a narrow gap in r²SCAN+rVV10 of a compound of Sb, Te, Hg or Tl can be too wide as well as too narrow."], "caution": "Some of these results are doubtful; see the notes after them.", "structure": {"cell": {"a": 13.977, "b": 4.225, "c": 9.596, "beta": 121.16}, "sites": [["Sr", "4i", 0.1167, 0, 0.4064], ["Sb", "4i", 0.3103, 0, 0.8535], ["O", "4i", 0.3122, 0, 0.6483], ["Te", "2a", 0, 0, 0], ["Te", "4i", 0.3706, 0, 0.2849]], "relaxed_in": "r²SCAN+rVV10", "starting_structure": "a guess, made by putting other elements into another crystal's structure, and relaxing or resizing it with learned potentials"}, "values": {"refractive_index_at_long_wavelengths": 3.8, "electronic_permittivity": 15.3, "refractive_index_at_589_nm": 3.95, "refractive_index_at_589_nm_by_polarisation": {"along b": 3.99, "at 7° from c": 2.63, "nearly perpendicular to the bc plane": 5.23}, "birefringence_at_long_wavelengths": 2.048, "birefringence_at_589_nm": 2.6, "abbe_number": null, "onset_of_direct_absorption_at_1_per_μm_eV": 1.1, "onset_above_band_gap_eV": 0.54, "onset_of_direct_absorption_at_10_per_μm_eV": 1.41, "direct_absorption_at_589_nm_per_μm": 48, "efficiency_of_an_ideal_solar_cell_0.5_μm_thick_by_direct_absorption_percent": 12.2}, "ground_state": {"method": "r²SCAN+rVV10", "program": "dft", "energy_above_hull_meV_per_atom": 0, "magnetic_order": "none"}, "notes_on_the_results": {"notes": ["Every transition is moved up by 0.19 eV, which makes the least direct gap 0.96 eV, as in HSE06. The band gap in HSE06 is 0.57 eV, and without phonons nothing is absorbed between the two.", "The transition across r²SCAN+rVV10's least direct gap, at the zone-boundary point k = (1, 0, 0), is allowed: its Kane energy 2|p|²/m is 1.77 eV, as a mean over polarisations.", "Some polarisation reaches 1 per μm at 0.98 eV, and at 1.47 eV all of them do, a spread of 0.49 eV. The first polarisation lies nearly perpendicular to the bc plane and the last along c, 84° apart.", "Up to 8 eV, the mean ε₂, smoothed, has peaks of 21 at 1.8 eV, 7.1 at 4.6 eV and 5.8 at 6.1 eV.", "Light of 589 nm lies above the direct gap, so the index there is the real part of a complex one, which we haven't tested and which can change fast with the wavelength. The mean index doesn't rise from 656 nm to 486, where it is 4.23 and 3.54, so it has no Abbe number.", "The mean indices, the absorption, its onsets and the efficiency are from n and k averaged over the three principal polarisations, whose permittivities are the eigenvalues of the complex tensor. The electronic permittivity is the mean of those eigenvalues in the static limit, and so needn't be the mean index squared. At 589 nm the three polarisations have indices of 2.63, 3.99 and 5.23, and coefficients 4πk/λ of 2.2, 74 and 69 per μm. The onsets that are given for single polarisations are for linear ones, which needn't be these. Where the polarisations differ much, a real film or powder can be far from their mean, depending on its grains' size and orientation.", "Sunlight (AM1.5G) offers 64.0 mA/cm² above the band gap of 0.57 eV, of which a film 500 nm thick on a mirror, with no reflection at its front, absorbs 45.4 by direct transitions. With only the radiative loss of a perfect absorber with that gap, a film's efficiency would be 12.2%. With so indirect a gap a real film also absorbs with a phonon's help, as silicon does, and could be far more efficient.", "Spin–orbit coupling, which is left out, narrows the least direct gap by 0.18 eV, and may move the onsets by as much. A solar cell's efficiency could be far from this one.", "The onsets share the error of HSE06's gap. In our tests on 27 semiconductors to which it gave under 1 eV, HSE06 missed the measured gap by 0.2 eV on average."]}, "run_times": {"this_property": ["HSE06 single point with band energies (9 atoms, 81 k-points, bands at 6 k-points): 46 s on 16 vCPUs (AMD EPYC).", "r²SCAN+rVV10 single point with independent-particle optics, 2 runs (9 atoms, 144 k-points): 33 s (1 k-point for the optics, 25 empty bands) and 18 min (54 empty bands) on 4 vCPUs (AMD EPYC).", "Together these used 85 vCPU-minutes."]}}